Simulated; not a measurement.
{"formula": "ZnTe", "space_group": "Cmcm", "property": "Seebeck coefficient against doping and temperature", "of": {"carriers": "electrons"}, "method": {"name": "Boltzmann equation at a constant relaxation time, on r²SCAN's bands with spin–orbit coupling and without rVV10", "program": "The DFT code and BoltzTraP2 26.3.1", "known_error": "In our tests on six undoped semimetals at 300 K, it had the wrong sign in four, and missed the measured coefficients by 9 to 177 μV/K. In later tests with the DFT code on ScAs and WSi₂, whose bands overlap by over 1 eV, it had the right signs, and missed their small coefficients by up to 7 μV/K. Our only test on a doped crystal whose bands overlap by over 0.1 eV in r²SCAN was Cu₃SbSe₄, which is really a semiconductor, and there it missed measured coefficients by up to 340 μV/K."}, "notes": ["Each mass is that of one parabolic band with as many electrons and the same conductivity or Seebeck coefficient. Those are of the electrons alone, and count the undoped crystal's own among them.", "The values without an axis are for grains of all orientations side by side.", "While one sign of carrier conducts, the coefficient depends on how the relaxation time changes with energy, and not on its length. The second set of values has scattering in proportion to the density of states, which in doped crystals missed measurements by more, nearly always falling short, and sometimes had the wrong sign. Among undoped semimetals it had the measured sign in CoSi, NbP, NbAs, TaAs and ScAs, but on r²SCAN's bands not in Fe₂VAl.", "Doping only moves the Fermi level in the static crystal's bands, which is crude at 10²¹ per cm³. Phonon drag and polarons are left out, and whether the crystal can be so doped or so heated isn't calculated."], "caution": "Some of these results are doubtful; see the notes after them.", "structure": {"cell": {"a": 5.451, "b": 6.572, "c": 5.425}, "sites": [["Zn", "4c", 0, 0.1385, 0.25], ["Te", "4c", 0, 0.7305, 0.25]], "relaxed_in": "r²SCAN+rVV10", "starting_structure": "a calculated one from the Materials Project"}, "values": {"net_doping_per_cm3": [1e+18, 1e+19, 1e+20, 1e+21], "seebeck_coefficient_microvolt_per_K": {"300 K": [9, 9, 9, 9], "600 K": [16, 16, 16, 15], "900 K": [20, 20, 20, 17]}, "seebeck_coefficient_with_scattering_by_density_of_states_microvolt_per_K": {"300 K": [7, 7, 7, 4], "600 K": [6, 6, 6, -4], "900 K": [-1, -1, -2, -15]}, "seebeck_coefficient_by_axis_microvolt_per_K": {"a": {"300 K": [10, 10, 11, 11], "600 K": [20, 20, 20, 19], "900 K": [26, 26, 26, 23]}, "b": {"300 K": [-4, -4, -4, -3], "600 K": [-8, -8, -8, -7], "900 K": [-12, -12, -12, -10]}, "c": {"300 K": [11, 11, 12, 12], "600 K": [21, 21, 21, 20], "900 K": [27, 27, 27, 23]}}, "conductivity_over_relaxation_time_1e18_per_ohm_m_s": {"300 K": [280, 280, 280, 250], "600 K": [280, 280, 280, 250], "900 K": [280, 280, 280, 260]}, "conductivity_over_relaxation_time_by_axis_1e18_per_ohm_m_s": {"a": {"300 K": [360, 360, 350, 310], "600 K": [360, 360, 350, 320], "900 K": [360, 360, 360, 320]}, "b": {"300 K": [140, 140, 140, 140], "600 K": [140, 140, 140, 140], "900 K": [140, 140, 140, 140]}, "c": {"300 K": [350, 350, 350, 300], "600 K": [350, 350, 350, 310], "900 K": [350, 350, 350, 310]}}, "undoped_seebeck_coefficient_microvolt_per_K": {"300 K": 9, "600 K": 16, "900 K": 20}, "undoped_seebeck_coefficient_with_scattering_by_density_of_states_microvolt_per_K": {"300 K": 7, "600 K": 6, "900 K": -1}, "undoped_seebeck_coefficient_by_axis_microvolt_per_K": {"a": {"300 K": 10, "600 K": 20, "900 K": 26}, "b": {"300 K": -4, "600 K": -8, "900 K": -12}, "c": {"300 K": 11, "600 K": 21, "900 K": 27}}, "undoped_conductivity_over_relaxation_time_1e18_per_ohm_m_s": {"300 K": 280, "600 K": 280, "900 K": 280}, "undoped_conductivity_over_relaxation_time_by_axis_1e18_per_ohm_m_s": {"a": {"300 K": 360, "600 K": 360, "900 K": 360}, "b": {"300 K": 140, "600 K": 140, "900 K": 140}, "c": {"300 K": 350, "600 K": 350, "900 K": 350}}, "undoped_carriers_of_each_sign_per_cm3": {"300 K": 1.8e+21, "600 K": 1.8e+21, "900 K": 1.9e+21}, "fermi_level_above_the_conduction_band_bottom_eV": {"300 K": [1.12, 1.12, 1.13, 1.21], "600 K": [1.12, 1.13, 1.13, 1.22], "900 K": [1.13, 1.13, 1.14, 1.22]}, "conductivity_mass_in_electron_masses": {"300 K": [0.38, 0.38, 0.38, 0.38], "600 K": [0.38, 0.38, 0.38, 0.38], "900 K": [0.37, 0.37, 0.38, 0.38]}, "seebeck_mass_in_electron_masses": {"300 K": [0.66, 0.66, 0.67, 0.68], "600 K": [0.67, 0.67, 0.67, 0.67], "900 K": [0.67, 0.67, 0.67, 0.67]}, "overlap_of_these_bands_eV": 1.46}, "ground_state": {"method": "r²SCAN+rVV10", "program": "dft", "energy_above_hull_meV_per_atom": 271, "magnetic_order": "none"}, "notes_on_the_results": {"notes": ["The undoped crystal's own electrons and holes change the coefficient by 10 μV/K or more up to 10²¹ per cm³ at 300 K, up to 10²¹ at 600 K and up to 10²¹ at 900 K, and the second set's often at heavier doping and lower temperature too. Those values, of which some even have their sign reversed, hang on the overlap, and on giving electrons and holes the same relaxation time. r²SCAN can close a real gap.", "The bands have an overlap of 1.46 eV, against an overlap of 1.44 eV without spin–orbit coupling. A narrow gap or an overlap can change much with the method, and these results with it.", "Within 0.3 eV of their bottom, the conduction bands have minima at the zone-boundary point k = (0, 1, 0) (one valley). Here k is in the reciprocal axes of the conventional cell. Valleys with a barrier of under 15 meV between them count as one.", "BoltzTraP2 interpolated the bands from 708 k-points that symmetry leaves distinct, and misses further points in and around the overlap by about 10 meV.", "If the real crystal has a gap, even HSE06 may leave it too narrow or closed, since the structure was relaxed without one, which can move the bonds that set it.", "The undoped values hang on the overlap, and the coefficient above all on the assumption that electrons and holes have the same relaxation time. At 900 K the two sets disagree even in its sign, so the bands alone don't settle it.", "No doping that was calculated gives the coefficient the carriers' own sign, so they have no power factor.", "The remaining notes are on the crystal's structure and ground state.", "Started from a learned potential's guess instead, DFT relaxes the crystal into another form, with space group P6_3/mmc and 29.08 Å³ per atom, which is 43 meV per atom lower.", "The crystal lies 271 meV per atom above another structure of this formula, a measured one (COD 1540181) in space group F-43m."]}, "run_times": {"this_property": ["r²SCAN single point, 2 runs (4 atoms): 4 s (108 k-points) and 17 s (2,304 k-points) on 4 vCPUs (AMD EPYC).", "r²SCAN single point with band energies (4 atoms, 432 k-points, bands at 365 k-points): 12 s on 4 vCPUs (AMD EPYC).", "r²SCAN+SOC single point with band energies, 4 runs (4 atoms, 512 k-points): from 7 s (bands at 80 k-points) to 27 s (bands at 256 k-points) on 16 vCPUs, summing to 53 s.", "BoltzTraP2, band interpolation and Boltzmann transport (4 atoms, 6 bands, 708 irreducible k-points): 48 s on 4 vCPUs (AMD EPYC).", "BoltzTraP2, band interpolation and search for valleys (4 atoms, 6 bands, 708 irreducible k-points): 45 s on 4 vCPUs (AMD EPYC).", "Together these used 23 vCPU-minutes."]}}